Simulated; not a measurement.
{"formula": "Ca8Cu2Al", "space_group": "C2/m", "property": "orbital make-up of the electronic states", "method": {"name": "r²SCAN, with Löwdin's projections of the states", "program": "our DFT code", "known_error": "In our tests on 61 crystals, our DFT code and VASP agreed within 0.05 eV on a centre and 1 point on a share nine times in ten, but another choice of orbitals often changes a share by 10 to 60% of itself, and typically moves a centre by 0.1 eV, or by 0.3 for an early metal's d and 0.7 for a metal's p."}, "notes": ["Our DFT code projects the states on free atoms' orbitals, made orthogonal by Löwdin's method, and our own script averages over energy, so counts and shares are approximate.", "A shell's centre is the mean energy of the middle 80% of its filled states, over all its element's atoms, and its marks are the means around their 10% and 90% points. Its count includes its share of the bonds, so a formally empty shell has one too.", "Energies are from the Fermi level, and states are counted down to −12 eV, or −17 for Al 3p. A shell may have gaps between its marks, so its centre is a mean and needn't be a level. Weight in a distant band can pull a mark far out, and the centre too.", "Densities of states are of both spins, and are converged to about 5%, except beside narrow peaks and in dips. Those at the Fermi level are averaged over about 0.1 eV, so beside a steep edge they take in its tail.", "The rest of the states lies in shells that aren't named, such as most elements' outer s, or in no orbital, as between the atoms. Most metals' empty p shells aren't projected on, so their neighbours' counts and shares take in part of that weight.", "The empty d shell of Ca is projected on for the shares, and not for the counts.", "The d shell of Ca is wide enough to take in part of the neighbours' states, so its weight at the Fermi level can be too high."], "structure": {"cell": {"a": 9.276, "b": 13.629, "c": 5.657, "beta": 104.35}, "sites": [["Ca", "4g", 0, 0.2406, 0], ["Ca", "4i", 0.3723, 0, 0.1896], ["Ca", "8j", 0.1935, 0.1296, 0.5847], ["Cu", "4h", 0, 0.3168, 0.5], ["Al", "2a", 0, 0, 0]], "relaxed_in": "r²SCAN", "starting_structure": "a calculated one from the Alexandria database"}, "values": {"filled_shells": {"Cu 3d": {"electrons_per_atom": 9.9, "centre_eV": -2.97, "lower_mark_eV": -3.0, "upper_mark_eV": -2.9}, "Al 3p": {"electrons_per_atom": 3.7, "centre_eV": -1.11, "lower_mark_eV": -2.2, "upper_mark_eV": -0.3}}, "states_at_the_fermi_level_per_eV_per_atom": 0.6, "mean_states_per_eV_per_atom_in_ranges_from_the_fermi_level": {"−1.5 to 0 eV": 0.59, "−0.3 to 0 eV": 0.64, "0 to 0.3 eV": 0.65, "0 to 1.5 eV": 1.03}, "shares_at_the_fermi_level_percent": {"Ca 3d": 59, "Al 3p": 10, "Cu 3d": 1, "the rest": 29}, "states_at_the_fermi_level_per_eV_per_atom_of_its_element": {"Ca 3d": 0.49, "Cu 3d": 0.034, "Al 3p": 0.7}}, "ground_state": {"method": "r²SCAN", "program": "our DFT code", "energy_above_hull_meV_per_atom": 88, "magnetic_order": "none"}, "notes_on_the_results": {"notes": ["Within 1.5 eV of the Fermi level the density of states, per eV and atom and averaged over about 0.1 eV, is highest (1.34) at +1.40 eV. Within 1.5 eV of the Fermi level it is lowest (0.31) at the lower end of that range."]}, "run_times": {"this_property": ["Our DFT code, r²SCAN single point with density of states, 2 runs (11 atoms, 175 k-points, 972-point k-mesh for the density of states): 44 to 50 s each on 16 vCPUs (AMD EPYC).", "Of these, the runs added for the analysis of the shells (methods run: r²SCAN) used 12 vCPU-minutes.", "Of these, the runs added for the analysis of the Fermi level (methods run: r²SCAN) used 13 vCPU-minutes.", "A calculation may also rest on runs that weren't added for it."]}}